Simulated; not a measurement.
{"series": "RhCl* → Rh* + Cl* on Rh(211)", "what_changes": "the layer that covers the face", "about": "These values are gathered from the members' own records, and the series may have further members that aren't given here. A pair of members is compared in the methods that have both. The methods disagree on it if two put it in opposite orders, each by more than any stated margin, and it's otherwise too close to tell if one is within that margin. Signs are counted likewise. A percentage is null where the mean size is within the margin. Agreement between methods doesn't show that they're right.", "quantities": [{"quantity": "the top above the reactants, in eV", "methods_and_checks": ["Plane-wave PAW DFT. rev-vdW-DF2 made the structures and vibrations, from starts that learned potentials proposed, and r²SCAN+rVV10, optB88-vdW and RPBE are single points on those structures. optB88-vdW is close kin to rev-vdW-DF2, so their agreement shows little. RPBE has no dispersion, so it binds large fragments too weakly, to the slab and to each other. A star marks what is adsorbed. Energies are electronic, with no zero-point energy unless they say so. PET-MAD ran with D3 dispersion. A covered cell keeps its whole layer, and no barrier to getting through that is counted. Against 15 barriers of small molecules on Ru, Rh, Ir and NiAl, derived from measurements (three are those of functionals that match molecular beams, one of them RPBE), the mean absolute error was 0.41 eV (46% of the mean size) in rev-vdW-DF2, 0.50 (55%) in r²SCAN+rVV10, 0.35 (39%) in optB88-vdW and 0.16 (18%) in RPBE. On average rev-vdW-DF2 put the 7 from the gas 0.56 eV (77%) too low, the 5 splittings on the surface 0.29 eV (31%) too low and the 3 recombinations 0.28 eV (22%) too high. In rev-vdW-DF2, 29 differences between them of over 0.2 eV (0.87 on average) were 58% off, and 86% had the right sign. So rev-vdW-DF2 missed our pass mark (0.2 eV and 25%, with differences under 50% off and 85% right in sign). RPBE met it. Trends between faces are barely tested. No measured case had a halogen, a precursor or a large ligand, or was on Mo or a silicide. That check is of clean faces. Among spectators only two values were checked, water's binding among O on Ru and CO's barrier to burning among O on Rh (with 0.44 of a layer, against the measured 0.5), and the mean absolute error was 0.18 eV (20% of the mean size) in rev-vdW-DF2, 0.33 (37%) in r²SCAN+rVV10, 0.18 (21%) in optB88-vdW and 0.27 (30%) in RPBE. These are too few for a pass."], "members": [{"member": "none", "rev-vdW-DF2": 0.23, "r²SCAN+rVV10": 0.24, "optB88-vdW": 0.19, "RPBE": 0.2}, {"member": "O*, 8 in the cell, or 7.5 a nm²", "note": "Its own record lists doubts. ", "optB88-vdW": 0.67, "RPBE": 0.68}]}]}